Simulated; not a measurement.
{"formula": "PtAuF6", "space_group": "P-1", "property": "magnetic ground state among collinear orders", "method": {"name": "r²SCAN", "program": "dft", "known_error": "On insulators without a U in our tests, it told rightly whether a magnet has a net moment or is an antiferromagnet in 124 of 135, missed measured ordered moments by 0.4 μB on average, and gave an order to 9 of 22 that really have none. Its competing phases and elements may have used any of our builds. Put on one zero, their energies agreed within 0.13 meV per atom in nine of ten, but about one magnetic run in fifty ended in another state."}, "notes": ["The moments are spins alone, and a site's is that within a sphere whose radius is about 0.4 of its atom's shortest bond.", "A label such as F1 counts that element's sites, in the structure's order.", "The values with spin–orbit coupling rest on a further run, with no atom moved and the spins started along c. All the others leave it out."], "caution": "Some of these results are doubtful; see the notes after them.", "values": {"magnetic_order": "antiferromagnetic", "kind_of_order_is_decided_in_this_method": true, "net_moment_μB_per_formula_unit": 0.0, "site_moments_μB": {"Pt": [0.06, -0.06], "Au": [0.56, -0.56], "F1": [0.08, -0.08], "F2": [0.08, -0.08]}, "with_spin_orbit": {"sizes_of_spin_moments_μB": {"Au": 0.53}}, "without_it_on_the_same_k_points": {"sizes_of_spin_moments_μB": {"Au": 0.56}}, "list_of_orders_from_another_structure_or_filling": [{"order": "the ground state's order (spins opposed in 2/3 of the Au–Au pairs at 5.07 Å and 2/3 at 5.75 Å)", "energy_meV_per_magnetic_atom": -11.0}, {"order": "spins opposed in 2/3 of the Au–Au pairs at 5.07 Å and 1/3 at 5.75 Å", "energy_meV_per_magnetic_atom": -10.3}, {"order": "parallel spins", "energy_meV_per_magnetic_atom": 0}, {"order": "spins opposed in none of the Au–Au pairs at 5.07 Å and all at 5.75 Å", "energy_meV_per_magnetic_atom": 13.5}]}, "structure": {"cell": {"a": 4.901, "b": 5.062, "c": 5.364, "alpha": 92.19, "beta": 108.13, "gamma": 115.92}, "sites": [["Pt", "1a", 0, 0, 0], ["Au", "1g", 0, 0.5, 0.5], ["F", "2i", 0.1529, 0.7579, 0.2193], ["F", "2i", 0.1948, 0.9346, 0.7536], ["F", "2i", 0.3928, 0.3538, 0.2236]], "relaxed_in": "r²SCAN", "starting_structure": "a calculated one from the Open Quantum Materials Database"}, "ground_state": {"method": "r²SCAN", "program": "dft", "energy_above_hull_meV_per_atom": 8}, "notes_on_the_results": {"notes": ["By their coarse meshes of k-points, the list's energies can be several meV off.", "The runs in the list of orders had another structure, spin state or filling of the orbitals than the ground state, so their energies don't measure the coupling of its spins.", "The crystal's relaxation began in space group R-3 with 8 atoms in the primitive cell, and didn't keep that symmetry.", "The crystal lies 8 meV per atom above another structure of this formula, one built by analogy with a form of CuPtF₆, in space group P-1 too but with its atoms arranged differently.", "Spins are opposed in all of the Au–Au pairs at 4.90 Å and in none at 5.06 Å. The spins form alternating (100) layers, 4.1 Å apart.", "This is the lowest state found from 18 collinear starts. The list's distances and energies, per Au, are from rougher runs with fewer k-points, on the structure to which parallel spins first relaxed. With the two compared states relaxed and with the full k-points, this state lies 1.3 meV per Au below parallel spins. The list leaves out further states, from −4.2 up.", "Parallel spins gain 285 meV per Au on leaving the crystal's symmetry, under which the electrons share a degenerate level's orbitals equally. That comes from filling some of those orbitals rather than others, together with the distortion, and mostly from the filling if the atoms hardly move. The comparison of the orders allows for it.", "Without a U, the gap in r²SCAN of a compound with moments on an open d shell can be several times too narrow."]}}